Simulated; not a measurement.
{"formula": "SrAuZn2Sn", "space_group": "Imm2", "property": "optical response and colour of a metal", "method": {"name": "r²SCAN", "program": "dft", "known_error": "In our tests on 21 metals, its reflectance near 633 nm missed the measured one by 4 percentage points in the median, but by 19 to 28 in copper, TiN and AuAl₂, and in an earlier test by 38 in VN."}, "notes": ["The spectrum is that of independent particles, without local fields or spin–orbit coupling. The free electrons' damping isn't calculated, but taken as 0.1 eV. The transitions between bands are smeared by 0.1 eV, and their lifetimes, which would smooth peaks and dips, are left out.", "A reflectance is a flat surface's at normal incidence, and the colour is that of its mirror reflection in daylight. They and ε are means over polarisations. The film is free-standing and has that mean ε, and the sunlight is AM1.5G. The sphere is far smaller than the wavelength, and a value for a range is a mean over photon energy.", "r²SCAN puts the filled d bands of Au too high, so any transitions from them begin too low, in a true metal by some tenths of an eV.", "The lowest plasmon is taken as the first energy at which ε₁ rises through zero with an ε₂ under 2, or under 5 if that zero is sharp. The strongest peak of energy loss can lie far higher. Over 8 eV ε₁ often grazes zero, so the plasmon can be many eV wide, and another zero could have counted. Its energy hasn't been tested against measurement.", "The remaining notes are on the crystal's structure and ground state.", "r²SCAN puts grey tin, the reference for Sn, about 0.1 eV per atom too far below white tin, the metal (against the real difference in Mehl et al., arXiv:2010.07168). So a metal's formation energy can be about 0.1 eV too high for each Sn atom, as our fit to measured intermetallics also finds, with a wide scatter. That changes its energy above the hull only where elemental Sn is a competing phase."], "structure": {"cell": {"a": 4.356, "b": 4.434, "c": 11.575}, "sites": [["Sr", "2a", 0, 0, 0], ["Au", "2a", 0, 0, 0.3932], ["Zn", "2a", 0, 0, 0.614], ["Zn", "2b", 0, 0.5, 0.7468], ["Sn", "2b", 0, 0.5, 0.2496]], "relaxed_in": "r²SCAN", "starting_structure": "a calculated one from the Alexandria database"}, "values": {"unscreened_plasma_energy_of_free_electrons_eV": 5.52, "least_unscreened_plasma_energy_over_polarisations_eV": 5.08, "polarisation_of_plasmon_and_onset": "along b", "lowest_plasmon_eV": 11.63, "interband_onset_eV": null, "reflectance_percent": {"450 nm": 56, "550 nm": 65, "633 nm": 67, "650 nm": 66}, "permittivity_at_633_nm": {"ε1": -12, "ε2": 25}, "interband_ε2": {"0.5 eV": 34, "0.75 eV": 28, "1 eV": 19, "1.25 eV": 22, "1.5 eV": 23, "2 eV": 22, "3 eV": 9.1, "5 eV": 5.5}, "plasmonic_quality_−ε1/ε2_at_633_nm": 0.51, "colour_CIELAB": {"L*": 84, "a*": 1, "b*": 8, "C*": 8}, "sunlight_absorbed_by_an_opaque_piece_percent": 36, "daylight_through_a_10_nm_film_percent": 27, "width_of_hyperbolic_range_eV": 0.0, "absorption_of_a_small_sphere_in_water_um2_per_um3": {"400 to 700 nm": 19, "700 to 1350 nm": 5.8}, "mean_interband_ε2_from_800_to_2500_nm": 24}, "ground_state": {"method": "r²SCAN", "program": "dft", "energy_above_hull_meV_per_atom": 59, "magnetic_order": "none"}, "notes_on_the_results": {"notes": ["The free electrons' plasma energy is 5.52 eV (5.7 along a, 5.8 along b and 5.1 along c). The plasmon is given for light polarised along b, where the crystal conducts best. That polarisation's ε₁ first rises through zero at 1.26 eV, but with an ε₂ of 25 that is too damped to count as a plasmon. The lowest zero that is sharp, or has little loss, is the plasmon at 11.63 eV.", "Up to 8 eV, the mean ε₂ of the transitions between bands has a local peak of 28 at 1.8 eV. For light polarised along b, the ε₂ of the transitions between bands is already over 1 at 0.3 eV, the lowest energy that is looked at, so no onset is given. A clear window, in which it stays under 1 just above the plasmon, is looked for only where the plasmon lies under 5 eV.", "At 633 nm, by axis, ε is −9.0 + 34i along a, −22 + 24i along b and −6.6 + 15i along c. Depending on the polarisation, it reflects 67% along a, 76% along b and 60% along c, a contrast of 16 points.", "The absorption of a small sphere of it in water has no strong, clear peak between 0.5 and 5 eV, but rises to 102 μm² per μm³ by 5 eV. The sphere's plasmon needs ε₁ near −3.5 and a small ε₂.", "From 1.26 eV to 1.88 eV, ε₁ is negative for one polarisation and positive for another, and that is the widest of several such stretches. But to count as hyperbolic it has to be larger in size than ε₂ in both, and no such range is 0.05 eV wide. Within that stretch it comes nearest at 1.76 eV, where ε is 6.5 + 25i along a, −12 + 43i along b and −5.2 + 17i along c."]}, "run_times": {"this_property": ["r²SCAN single point with independent-particle optics (5 atoms, 576 k-points, 73 bands, k·p interpolation between the k-points): 63 s on 4 vCPUs (AMD EPYC)."]}}